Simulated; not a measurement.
{"formula": "Rb2Pb2O3", "space_group": "I2_13", "property": "relaxed structure and formation energy", "method": {"name": "r²SCAN", "program": "dft", "known_error": "On oxides and halides in our tests, it missed measured formation enthalpies by 0.07 eV per atom and volumes by 1% on average. Its competing phases and elements may have used any of our builds. Put on one zero, their energies agreed within 0.13 meV per atom in nine of ten, but about one magnetic run in fifty ended in another state."}, "notes": ["A learned potential took the relaxation's first steps, and DFT finished it. No distortion of lower symmetry was looked for, except any that an order of spins or orbitals brings, so the crystal may be unstable against one.", "The values with spin–orbit coupling rest on a further run, with no atom moved. All the others leave it out. In our tests on four compounds of Pb, formation energies lay 0.12 eV per atom below measured enthalpies on average without the coupling, and 0.03 below with it.", "The hull is built from a list of measured and predicted phases of these elements, in the same method. Most of those were relaxed by a learned potential and then loosely by DFT, which in a few left the potential's cell as it was.", "Without spin–orbit coupling, which lowers free atoms of Tl, Pb, Bi and Po, the cohesive energy is too high.", "The formation energy is relative to bcc Rb, fcc Pb and O₂ molecules.", "The relaxed crystal is itself among the listed phases, one from the Materials Project.", "The gap in r²SCAN is typically 20 to 30% too narrow, by our tests.", "With spin–orbit coupling a gap in r²SCAN is usually too narrow, so it needn't be nearer the real one than the gap without."], "caution": "Some of these results are doubtful; see the notes after them.", "structure": {"cell": {"a": 8.766}, "sites": [["Rb", "8a", 0.0157, 0.0157, 0.0157], ["Pb", "8a", 0.2475, 0.2475, 0.2475], ["O", "12b", 0.2724, 0, 0.25]], "relaxed_in": "r²SCAN", "before_relaxation": {"source": "a calculated one from the Materials Project", "space_group": "I2_13", "cell": {"a": 8.764}, "sites": [["Rb", "8a", 0.0158, 0.0158, 0.0158], ["Pb", "8a", 0.2481, 0.2481, 0.2481], ["O", "12b", 0.2744, 0, 0.25]]}}, "values": {"formation_energy_eV_per_atom": -1.395, "energy_above_hull_meV_per_atom": 0, "cohesive_energy_eV_per_atom": 3.63, "band_gap_eV": 2.15, "gap_is_direct": false, "least_direct_gap_eV": 2.18, "density_g_per_cm3": 6.25, "volume_Å3_per_atom": 24.06, "magnetic_order": "none", "formation_energy_with_spin_orbit_eV_per_atom": -1.34, "band_gap_with_spin_orbit_eV": 1.5, "least_direct_gap_with_spin_orbit_eV": 1.5, "dimensions_of_bonding": 3, "is_polar": false, "nearest_neighbours_Å": {"Pb–O": 2.18, "Rb–O": 2.98}, "neighbours": {"Rb": "6 O (3 at 2.98 and 3 at 3.05 Å)", "Pb": "3 O at 2.18 Å [PbO₃ trigonal pyramid]", "O": "2 Pb at 2.18 Å (168° apart) and 4 Rb (2 at 2.98 and 2 at 3.05 Å)"}, "shortest_distances_of_other_pairs_Å": {"Rb–Pb": 3.52}, "lowest_mixture_of_other_formulas": [{"formula": "Rb2PbO2", "space_group": "P-1", "share_of_atoms": 0.714, "formation_energy_eV_per_atom": -1.373, "structure_is_from": "the Materials Project"}, {"formula": "PbO", "space_group": "P4/nmm", "share_of_atoms": 0.286, "formation_energy_eV_per_atom": -1.248, "structure_is_from": "the Materials Project"}], "energy_above_that_mixture_meV_per_atom": -58}, "notes_on_the_results": {"notes": ["Through its 3 O, Pb shares corners with 3 Pb (Pb–O–Pb 168°). That count leaves out Rb.", "Learned potentials relaxed some other structures of this formula and put them higher, and DFT didn't calculate them, so one may still be lower. The nearest is in space group R-3m, and is estimated to lie about 25 meV per atom higher.", "No moments survive from a start with parallel spins.", "The band gap is indirect, from H to a point near k = (0.8, 0, 0). At their nearest, the two edges' k-points lie 0.14 Å⁻¹ apart. The least direct gap lies at H. Here k is in the reciprocal axes of the conventional cell."]}, "run_times": {"relaxation_and_ground_state": ["r²SCAN single point, 3 runs (14 atoms): from 8 s (3×3×3 k-mesh) to 16 s (3×3×3 k-mesh, spin-polarised) on 4 vCPUs (Intel Xeon), summing to 34 s.", "r²SCAN relaxation (14 atoms, 3×3×3 k-mesh, 4 steps): 11 s on 4 vCPUs (Intel Xeon).", "r²SCAN single point with band energies, 2 runs (14 atoms, 3×3×3 k-mesh): 12 s (bands at 22 k-points) and 23 s (bands at 30 k-points) on 4 vCPUs (Intel Xeon).", "r²SCAN+SOC single point with band energies, 2 runs (14 atoms, 3×3×3 k-mesh): 8 s (bands at 8 k-points) and 8 s (with a search for the band edges over many further k-points) on 16 vCPUs (AMD EPYC).", "Together these used 9.6 vCPU-minutes."]}}